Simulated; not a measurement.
{"material": "GaN with Li on 8.33% of the cation sites and Nb on 8.33% of the cation sites, stress-free", "series": ["GaN with n Li on cation sites and n Nb on cation sites, in a cell of 48 formula units, stress-free: the number n changes", "GaN with 4 Li on cation sites and 4 X on cation sites, in a cell of 48 formula units, stress-free: the element X changes"], "method": "Plane-wave PAW DFT in our DFT code, with static nuclei, in a neutral periodic cell of 48 formula units, Ga40Li4Nb4N48. Structures were searched with the learned potential PET-MAD, which also proposed the steps, and relaxed on r²SCAN+rVV10's forces at the k-point (¼, ¼, ¼). Values in r²SCAN, PBEsol and LDA are each relaxed again in that functional, on its own lattice, and HSE06's are single points on the r²SCAN+rVV10 structures. Energies, gaps and charges are taken on four k-points that include Γ, after a search for lower electronic states, which also tries spin in the main method, and in the others if the gap is narrow. A gap is between the last filled and the first empty level there, a defect's included. The smooth cutoff is centred at 570 eV, or 510 eV in HSE06. The cell's size and c/a are free, and it keeps its hexagonal or cubic shape. The cations are in one fixed quasi-random arrangement. Coordinations are Hoppe's effective ones, with their weighted bond lengths. The layered structure is the wurtzite's own cell, relaxed with each column's mean buckling held at zero, so it needn't be a minimum. Rock salt and zinc blende have a quasi-random arrangement of their own. Two cells' levels are lined up by the mean electrostatic potential at their N atoms. There is no vibrational, surface or interface energy.", "known_errors": ["The checks against measurements give mean differences, for r²SCAN+rVV10 unless another method is named. Our marks were set beforehand. A value's is in brackets, and changes between compositions or stresses have to be within 50% of their size, with 80% going the right way.", "The lattice constant a, against AlScN and GaScN films: 0.8% off on 13 values (mark 1%); the changes are 31% off; 9 of 9 go the right way. This met our marks.", "The ratio c/a, against AlScN, AlBN, GaScN and ZnMgO films: 0.9% off on 20 values (mark 1.5%); the changes are 33% off; 12 of 12 go the right way. This met our marks.", "The HSE06 gap, against AlScN, AlBN, AlYN and ZnMgO films: 12% off on 13 values (mark 10%); the changes are 39% off; 7 of 8 go the right way. This missed our marks.", "The dopant's share past which rock salt is lower than wurtzite, against where it first appears in films: 33% off on 4 values (mark 25%). This missed our marks. It's 49% against 35 to 40% in AlScN, 37% against 58% in ZnMgO, and 19% against 30% in AlCrN.", "Other dopants weren't checked, nor the effects of vacancies or strain.", "VASP's r²SCAN+rVV10 differs by 1% on 7 energies (of 339 meV per formula unit on average).", "In undoped crystals, on 33 energies (of 350 meV per formula unit on average), the differences from the RPA are 3% for r²SCAN+rVV10, 5% for r²SCAN, 9% for PBEsol, 6% for LDA and 4% for HSE06.", "A doped cell's stress-free phases are searched twice, the second time harder. So a lower form may remain.", "Another quasi-random arrangement of the dopants changed 36 energies between phases by 5% on average, and 27 meV per formula unit at most."], "energy_over_the_wurtzite_phase_meV_per_formula_unit": {"layered hexagonal (held flat)": {"r²SCAN+rVV10": 263.6, "r²SCAN": 271.7, "PBEsol": 247.5, "LDA": 253.7, "HSE06": 267.0, "methods_agree_on_the_sign": "yes"}, "rock salt": {"r²SCAN+rVV10": 543.5, "r²SCAN": 597.0, "PBEsol": 513.0, "LDA": 516.7, "HSE06": 601.4, "methods_agree_on_the_sign": "yes"}, "zinc blende": {"r²SCAN+rVV10": -19.9, "r²SCAN": -19.4, "PBEsol": -19.9, "LDA": -21.5, "HSE06": -15.7, "methods_agree_on_the_sign": "yes"}}, "lowest_of_these": {"r²SCAN+rVV10": "zinc blende", "r²SCAN": "zinc blende", "PBEsol": "zinc blende", "LDA": "zinc blende", "HSE06": "zinc blende"}, "changes": {"from": "GaN, stress-free", "the layered hexagonal (held flat) phase's energy over the wurtzite phase's, in meV per formula unit": {"r²SCAN+rVV10": -226.6, "r²SCAN": -223.7, "PBEsol": -220.6, "LDA": -233.3, "HSE06": -222.7, "methods_agree_on_the_sign": "yes"}, "the rock salt phase's energy over the wurtzite phase's, in meV per formula unit": {"r²SCAN+rVV10": -347.8, "r²SCAN": -350.1, "PBEsol": -347.5, "LDA": -363.9, "HSE06": -353.7, "methods_agree_on_the_sign": "yes"}, "the zinc blende phase's energy over the wurtzite phase's, in meV per formula unit": {"r²SCAN+rVV10": -33.6, "r²SCAN": -33.4, "PBEsol": -31.5, "LDA": -32.3, "HSE06": -34.6, "methods_agree_on_the_sign": "yes"}, "the wurtzite phase's gap, in eV": {"r²SCAN+rVV10": -1.33, "r²SCAN": -1.29, "PBEsol": -1.06, "LDA": -1.36, "HSE06": -1.5, "methods_agree_on_the_sign": "yes"}, "the wurtzite phase's last filled and first empty levels, in eV": {"HSE06": [0.59, -0.91]}}, "phases": {"wurtzite": {"search": "PET-MAD relaxed 51 starts, of which 51 kept this phase, and r²SCAN+rVV10 refined 2.", "r²SCAN+rVV10": {"a_A": 3.218, "c_A": 5.165, "c_over_a": 1.605, "mean_u": 0.384, "least_and_most_buckling_of_a_column_A": [0.23, 0.68], "volume_per_cation_site_A3": 23.16, "by_element": {"Ga": {"coordination": 3.8, "bond_A": 1.939, "bader_charge_e": 1.66}, "Li": {"coordination": 3.7, "bond_A": 2.034, "bader_charge_e": 0.88}, "Nb": {"coordination": 4.0, "bond_A": 1.959, "bader_charge_e": 2.37}, "N": {"coordination": 3.9, "bond_A": 1.951, "bader_charge_e": -1.65}}}, "r²SCAN": {"a_A": 3.225, "c_A": 5.18}, "PBEsol": {"a_A": 3.222, "c_A": 5.176}, "LDA": {"a_A": 3.192, "c_A": 5.128}, "gap_eV": {"r²SCAN+rVV10": 1.04, "r²SCAN": 1.07, "PBEsol": 0.83, "LDA": 0.77, "HSE06": 1.76}}, "layered hexagonal (held flat)": {"r²SCAN+rVV10": {"a_A": 3.33, "c_A": 4.67, "c_over_a": 1.402, "mean_u": 0.5, "least_and_most_buckling_of_a_column_A": [0.0, 0.0], "volume_per_cation_site_A3": 22.42, "by_element": {"Ga": {"coordination": 3.7, "bond_A": 1.952, "bader_charge_e": 1.69}, "Li": {"coordination": 3.6, "bond_A": 2.037, "bader_charge_e": 0.88}, "Nb": {"coordination": 4.1, "bond_A": 1.976, "bader_charge_e": 2.41}, "N": {"coordination": 3.8, "bond_A": 1.96, "bader_charge_e": -1.68}}}, "r²SCAN": {"a_A": 3.333, "c_A": 4.7}, "PBEsol": {"a_A": 3.337, "c_A": 4.672}, "LDA": {"a_A": 3.307, "c_A": 4.63}, "gap_eV": {"r²SCAN+rVV10": 1.0, "r²SCAN": 1.0, "PBEsol": 0.79, "LDA": 0.76, "HSE06": 1.72}, "last_filled_and_first_empty_levels'_shifts_from_the_wurtzite_phase_eV": {"HSE06": [0.32, 0.27]}}, "rock salt": {"search": "PET-MAD relaxed 51 starts, of which 51 kept this phase, and r²SCAN+rVV10 refined 2.", "r²SCAN+rVV10": {"a_A": 4.241, "volume_per_cation_site_A3": 19.07, "by_element": {"Ga": {"coordination": 5.8, "bond_A": 2.101, "bader_charge_e": 1.75}, "Nb": {"coordination": 5.4, "bond_A": 2.071, "bader_charge_e": 2.47}, "Li": {"coordination": 5.9, "bond_A": 2.216, "bader_charge_e": 0.89}, "N": {"coordination": 5.8, "bond_A": 2.108, "bader_charge_e": -1.73}}}, "r²SCAN": {"a_A": 4.251}, "PBEsol": {"a_A": 4.249}, "LDA": {"a_A": 4.211}, "gap_eV": {"r²SCAN+rVV10": 1.82, "r²SCAN": 1.87, "PBEsol": 1.49, "LDA": 1.5, "HSE06": 2.52}, "last_filled_and_first_empty_levels'_shifts_from_the_wurtzite_phase_eV": {"HSE06": [-0.39, 0.37]}}, "zinc blende": {"search": "PET-MAD relaxed 51 starts, of which 51 kept this phase, and r²SCAN+rVV10 refined 2.", "r²SCAN+rVV10": {"a_A": 4.522, "volume_per_cation_site_A3": 23.12, "by_element": {"Ga": {"coordination": 3.9, "bond_A": 1.943, "bader_charge_e": 1.64}, "Nb": {"coordination": 3.9, "bond_A": 1.942, "bader_charge_e": 2.34}, "Li": {"coordination": 3.7, "bond_A": 2.025, "bader_charge_e": 0.87}, "N": {"coordination": 3.9, "bond_A": 1.952, "bader_charge_e": -1.64}}}, "r²SCAN": {"a_A": 4.533}, "PBEsol": {"a_A": 4.529}, "LDA": {"a_A": 4.487}, "gap_eV": {"r²SCAN+rVV10": 0.95, "r²SCAN": 0.98, "PBEsol": 0.71, "LDA": 0.64, "HSE06": 1.69}, "last_filled_and_first_empty_levels'_shifts_from_the_wurtzite_phase_eV": {"HSE06": [0.44, 0.37]}}}, "r²SCAN+rVV10_structure_of_the_wurtzite_phase": {"cell_A": [[9.654, 0.0, 0.0], [0.0, 11.147, 0.0], [0.0, 0.0, 10.331]], "fractional_positions": {"Ga": "0.9973 0.9984 0.9987; 0.1683 0.2461 0.9976; 0.0052 0.1612 0.2537; 0.1636 0.4056 0.2534; 0.0030 0.9975 0.5051; 0.1691 0.2399 0.5063; 0.0004 0.1652 0.7515; 0.1664 0.4128 0.7488; 0.0031 0.5011 0.9928; 0.1629 0.7557 0.9904; 0.9999 0.6699 0.2602; 0.1666 0.9257 0.2584; 0.9982 0.5023 0.5101; 0.1637 0.7601 0.5097; 0.0028 0.6698 0.7494; 0.1710 0.9188 0.7489; 0.3371 0.9992 0.9969; 0.5024 0.2481 0.9952; 0.3337 0.1649 0.2535; 0.4977 0.4032 0.2525; 0.4985 0.2389 0.5100; 0.3381 0.1618 0.7493; 0.3349 0.4952 0.9907; 0.5015 0.7566 0.9816; 0.5023 0.9324 0.2574; 0.4948 0.7645 0.5106; 0.4973 0.9200 0.7506; 0.8304 0.2445 0.9915; 0.6620 0.1591 0.2518; 0.6651 0.9985 0.5048; 0.8330 0.2406 0.5068; 0.6621 0.1664 0.7542; 0.8322 0.4155 0.7518; 0.6614 0.4977 0.9800; 0.8351 0.7554 0.9919; 0.8317 0.9275 0.2542; 0.6673 0.4976 0.5136; 0.8385 0.7566 0.5082; 0.6665 0.6688 0.7463; 0.8330 0.9201 0.7555", "Li": "0.3330 0.0024 0.5031; 0.5021 0.4125 0.7493; 0.3342 0.6703 0.7428; 0.6669 0.0005 0.9978", "Nb": "0.3285 0.6678 0.2209; 0.3320 0.5002 0.4953; 0.8354 0.4131 0.2467; 0.6697 0.6699 0.2501", "N": "0.9997 0.0007 0.1894; 0.1644 0.2475 0.1878; 0.9997 0.1659 0.4405; 0.1582 0.4156 0.4410; 0.9997 0.0020 0.6918; 0.1662 0.2486 0.6926; 0.0003 0.1671 0.9413; 0.1671 0.4158 0.9402; 0.0024 0.5009 0.1914; 0.1576 0.7538 0.1938; 0.9986 0.6643 0.4442; 0.1587 0.9143 0.4386; 0.0002 0.4991 0.6948; 0.1615 0.7534 0.6925; 0.0008 0.6653 0.9423; 0.1659 0.9189 0.9428; 0.3322 0.9999 0.1893; 0.5016 0.2458 0.1887; 0.3330 0.1801 0.4347; 0.5078 0.4172 0.4405; 0.3323 0.9997 0.6964; 0.5000 0.2436 0.6905; 0.3333 0.1673 0.9421; 0.4971 0.4165 0.9512; 0.3300 0.4925 0.2053; 0.5049 0.7556 0.1958; 0.3335 0.6712 0.4251; 0.5075 0.9159 0.4383; 0.3210 0.4977 0.6704; 0.5070 0.7526 0.6907; 0.3325 0.6654 0.9944; 0.4947 0.9151 0.9380; 0.6686 0.0003 0.1940; 0.8352 0.2493 0.1920; 0.6684 0.1672 0.4399; 0.8349 0.4147 0.4350; 0.6696 0.0009 0.6914; 0.8350 0.2511 0.6917; 0.6668 0.1742 0.9386; 0.8355 0.4176 0.9465; 0.6645 0.4988 0.1926; 0.8361 0.7510 0.1922; 0.6714 0.6643 0.4354; 0.8348 0.9171 0.4421; 0.6767 0.5044 0.6930; 0.8350 0.7514 0.6928; 0.6681 0.6665 0.9441; 0.8409 0.9139 0.9395"}}, "run_times": ["one phase's search with PET-MAD, and its r²SCAN+rVV10 relaxations in our DFT code, 6 runs (96 atoms): 114 to 402 s each on 8 vCPUs (AMD EPYC, Intel Xeon).", "one route's r²SCAN+rVV10 relaxations and elastic bands in our DFT code, with starts and steps from PET-MAD (96 atoms): 926 s on 8 vCPUs (Intel Xeon).", "r²SCAN+rVV10 single points in our DFT code, with a search for lower electronic states and Bader charges (96 atoms): 1,194 s on 8 vCPUs (Intel Xeon).", "the phases, bands and saddle relaxed again in r²SCAN, in our DFT code, with steps from PET-MAD (96 atoms): 695 s on 8 vCPUs (Intel Xeon).", "r²SCAN single points in our DFT code, with a search for lower electronic states (96 atoms): 303 s on 8 vCPUs (AMD EPYC).", "the phases, bands and saddle relaxed again in PBEsol, in our DFT code, with steps from PET-MAD (96 atoms): 690 s on 8 vCPUs (Intel Xeon).", "PBEsol single points in our DFT code, with a search for lower electronic states (96 atoms): 83 s on 8 vCPUs (Intel Xeon).", "the phases, bands and saddle relaxed again in LDA, in our DFT code, with steps from PET-MAD (96 atoms): 622 s on 8 vCPUs (Intel Xeon).", "LDA single points in our DFT code, with a search for lower electronic states (96 atoms): 177 s on 8 vCPUs (Intel Xeon).", "HSE06 single points in our DFT code, with a search for lower electronic states (96 atoms): 141 s on one H100."]}